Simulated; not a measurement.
{"formula": "NiPu2O8", "space_group": "C2/m", "property": "relaxed structure and formation energy", "method": {"name": "r²SCAN+U (U = 2.4 eV on Ni and 1 eV on Pu)", "program": "dft", "known_error": "On 18 oxides and halides of Np and Pu in our tests, each left out of the fit of its elements' energies, it missed measured formation enthalpies by 0.04 eV per atom on average, but, partly against estimated enthalpies, it put some halides 0.05 to 0.27 too low."}, "notes": ["A learned potential took the relaxation's first steps, and DFT finished it. No distortion of lower symmetry was looked for, except any that an order of spins or orbitals brings, so the crystal may be unstable against one.", "The values with spin–orbit coupling rest on a further run, with no atom moved and the spins started along c. All the others leave it out.", "The hull is built from a list of measured and predicted phases of these elements, in the same method. Most of those were relaxed by a learned potential and then loosely by DFT, which in a few left the potential's cell as it was.", "The energies of the metals with a U, and of O₂, F₂ and Cl₂, each have a shift that is fitted to measured formation enthalpies.", "The density takes Pu's mass number as 244.", "A label such as O1 counts that element's sites, in the structure's order.", "The formation energy is relative to Ni's fitted energy, Pu's fitted energy and O₂'s fitted energy.", "Our list of phases has no other structure of this formula, so none was compared.", "The moments on plutonium are the spins alone, without the orbital moment, which opposes the spin and is usually as large or larger. The real moments on plutonium, and their order, may be quite different, or they may vanish.", "Plutonium has no stable isotope, so this crystal is radioactive.", "Its gap is called direct or indirect in the zone of the magnetic cell, which is twice as large as the crystal's primitive cell and folds its bands.", "The formation energy isn't corrected for spin–orbit coupling.", "In our tests on oxides, the gap in r²SCAN with a U missed measured ones by 0.5 eV on average, and was about as often too wide as too narrow.", "With spin–orbit coupling a gap in r²SCAN+U is usually too narrow, so it needn't be nearer the real one than the gap without.", "r²SCAN+U can choose the wrong magnetic order, or give one to a crystal that really has none."], "caution": "Some of these results are doubtful; see the notes after them.", "values": {"formation_energy_eV_per_atom": -1.942, "energy_above_hull_meV_per_atom": 256, "band_gap_eV": 1.68, "gap_is_direct": true, "least_direct_gap_eV": 1.68, "density_g_per_cm3": 8.19, "volume_Å3_per_atom": 12.43, "magnetic_order": "antiferromagnetic", "kind_of_order_is_decided_in_this_method": false, "net_moment_μB_per_formula_unit": 0.0, "band_gap_with_spin_orbit_eV": 1.2, "dimensions_of_bonding": 3, "is_polar": false, "nearest_neighbours_Å": {"Pu–O": 1.84, "Ni–O": 1.97}, "neighbours": {"Ni": "6 O (2 at 1.97 and 4 at 2.09 Å) [NiO₆ octahedron, angles 82 to 98°]", "Pu": "6 O (4 at 1.84 to 1.92, 1 at 2.36 and 1 at 2.70 Å) [2 more O at 3.02 Å]", "O1": "1 Pu at 1.84 Å and 1 Ni at 1.97 Å", "O2": "3 Pu (1 at 1.92, 1 at 2.36 and 1 at 2.70 Å, the nearest two 104° apart)", "O3": "1 Pu at 1.85 Å and 1 Ni at 2.09 Å"}, "shortest_distances_of_other_pairs_Å": {"Pu–Pu": 3.38, "Ni–Pu": 3.6}, "lowest_mixture_of_other_formulas": [{"formula": "PuO2", "space_group": "Fm-3m", "share_of_atoms": 0.545, "formation_energy_eV_per_atom": -3.613, "structure_is_from": "the Materials Project"}, {"formula": "O2", "share_of_atoms": 0.26}, {"formula": "Ni7O8", "space_group": "Fm-3m", "share_of_atoms": 0.195, "formation_energy_eV_per_atom": -1.166, "structure_is_from": "our own calculations"}], "energy_above_that_mixture_meV_per_atom": 256}, "structure": {"cell": {"a": 8.962, "b": 6.442, "c": 4.828, "beta": 101.09}, "sites": [["Ni", "2a", 0, 0, 0], ["Pu", "4i", 0.3478, 0, 0.7319], ["O", "4i", 0.1427, 0, 0.7373], ["O", "4i", 0.435, 0, 0.2263], ["O", "8j", 0.1447, 0.213, 0.2431]], "relaxed_in": "r²SCAN+U (U = 2.4 eV on Ni and 1 eV on Pu)", "before_relaxation": {"source": "a calculated one from the Alexandria database", "space_group": "C2/m", "cell": {"a": 9.242, "b": 6.609, "c": 4.785, "beta": 98.81}, "sites": [["Ni", "2a", 0, 0, 0], ["Pu", "4i", 0.3544, 0, 0.7345], ["O", "4i", 0.1522, 0, 0.7465], ["O", "4i", 0.4314, 0, 0.228], ["O", "8j", 0.1366, 0.2171, 0.2419]]}}, "notes_on_the_results": {"notes": ["Through its 6 O, Ni shares corners with 6 Pu. Through its 6 O, Pu shares edges with 2 Pu, and corners with 3 Ni and 2 Pu (Pu–O–Pu 145°).", "The strongest bonds, judged by their lengths, form a three-dimensional network, which would be layers without the Pu–O bonds of 2.70 Å or more.", "The relaxed crystal is itself among the listed phases, one from Alexandria.", "The magnetic order is undecided, since the lowest states are too close to rank with confidence.", "The gap depends on the order: in r²SCAN+U and on the same k-points, another state, with a net moment of 4.0 μB per formula unit, has a gap that is 0.25 eV narrower.", "Occupations of the d and f shells' natural orbitals, out of 1 for each spin, with U = 2.4 eV on Ni and 1 eV on Pu: Ni, majority 0.99 × 3, 0.98, 0.97 and minority 0.99 × 3, 0.16, 0.12; Pu, majority 0.99, 0.61, 0.59, 0.28, 0.26, 0.24 × 2 and minority 0.48, 0.45, 0.24, 0.21, 0.20, 0.17, 0.01. These 5f orbitals are found without spin–orbit coupling, which would mix them, so the real states are combinations of them.", "The electrons with a U may settle in several states, and this is the lowest that a search found in this cell."]}, "run_times": {"relaxation_and_ground_state": ["The learned potential PET-OMat, first guess at the structure, which DFT may not use (11 atoms): 13 s on 4 vCPUs (AMD EPYC).", "r²SCAN+U single point, 16 runs: from 17 s (11 atoms, 64 k-points, spin-polarised, light settings) to 2.1 min (22 atoms, 32 k-points, spin-polarised, light settings) on 4 vCPUs, summing to 12 min.", "r²SCAN+U single point, 9 runs (spin-polarised): from 15 s (22 atoms, 32 k-points, light settings) to 52 s (22 atoms, 162 k-points) on 16 vCPUs, summing to 4.6 min.", "r²SCAN+U search for the lowest filling of the orbitals, 2 runs (spin-polarised, light settings): 22 s (22 atoms, 15 k-points) and 39 s (11 atoms, 3×3×3 k-mesh) on 4 vCPUs.", "r²SCAN+U relaxation (11 atoms, 64 k-points, spin-polarised, 11 steps): 69 s on 16 vCPUs (AMD EPYC).", "r²SCAN+U single point with band energies, 3 runs (22 atoms, spin-polarised): from 24 s (24 k-points, bands at 11 k-points) to 90 s (162 k-points, bands at 104 k-points) on 16 vCPUs (Intel Xeon), summing to 2.7 min.", "r²SCAN+U+SOC single point with band energies, 2 runs (22 atoms, 24 k-points): 1.8 min (bands at 11 k-points) and 9.6 min (with a search for the band edges over many further k-points) on 16 vCPUs (AMD EPYC).", "Together these used 6.1 vCPU-hours."]}}